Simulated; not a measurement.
{"material": "amorphous SiO₂/largely crystalline HfO₂ with an oxide layer of 75% Be and 25% Ti", "family": "dipole layers between amorphous silica and largely crystalline hafnia", "design": {"dopant": "Ti", "codopant": "Be", "share": 75}, "added_cations_1e14_per_cm2": {"Be": 5.44, "Ti": 1.81}, "method": "Learned potentials made this structure. NEP89 quenched the two films, and PET-MAD relaxed them, and then, with every mass set to 25 u, melted the middle of the stack at 5000 K, held it at 3200 K for 4.5 ps, cooled it to 1400 K in 9 ps and then to 100 K, and relaxed it. r²SCAN at 500 eV (PAW, Γ point, dipole correction) then relaxed it for up to 12 steps, towards 0.12 eV/Å. Atoms tagged 0 stayed where the potentials put them, and those tagged 2 moved as one body. The undoped stacks' and crystalline oxides' values were calculated beforehand in the DFT code, with the same PAW files. A threshold shift is the vacuum step of a blank, which is the same stack with a layer of HfO₂, less this stack's.", "check_against_measurements": "This method missed its check: for six elements, differences between mean shifts were 0.32 V off, where 0.25 was allowed and predicting no change gives 0.44. That supports a large change's direction, and not its size. The other quantities are unchecked. No measured shift was compared for Be. Measured with Ti alone, in other stacks: about +0.25 V for 1 nm of its oxide (Maeng et al., Applied Physics Letters 96, 082905, 2010).", "limits": "There is no silicon channel, gate metal or fixed charge, and the layer was put at the interface by hand. The potentials have no explicit long-range electrostatics. PET-MAD's energies favour large dipoles more than r²SCAN's do, so it probably exaggerates differences between layers. The slab's free faces can set its gap. The melt's height is fixed by an assumed volume for each oxide, which the added thickness mostly repeats.", "note": "This is one small glass. Its step scatters from glass to glass by 0.6 to 1.2 V, depending on the layer, so only the mean of many is a prediction. A state's shares are as the DFT code divides it among the atoms, and another division would give other shares.", "zero_of_the_shifts": "The blank only adds HfO₂ to HfO₂, which should shift nothing, yet its vacuum step lies 0.26 ± 0.05 V from that of the stack with no layer, for an unknown cause. So the zero of these shifts is unsure by about that much, and those from the blank were mostly more negative than the measured ones.", "threshold_shift_of_all_cells_V": {"mean": 0.125, "standard_error": 0.074, "cells": 128, "mean_from_the_stack_with_no_layer": 0.389}, "r2SCAN": {"vacuum_step_hafnia_less_silica_eV": -1.433, "slab_gap_eV": 2.782, "highest_filled_state_shares": {"O": 0.94, "Si": 0.03, "Hf": 0.01, "Be": 0.02, "Ti": 0.0}, "lowest_empty_state_shares": {"O": 0.21, "Si": 0.01, "Hf": 0.03, "Be": 0.0, "Ti": 0.76}, "threshold_shift_V": -0.422, "largest_force_left_eV_per_angstrom": 0.873, "dopants": {"Be": {"effective_coordination_number": 3.31, "oxygen_bond_angstrom": 1.597, "share_of_its_oxygens_on_Si": 0.35, "share_of_its_oxygens_on_Hf": 0.59}, "Ti": {"effective_coordination_number": 3.8, "oxygen_bond_angstrom": 1.831, "share_of_its_oxygens_on_Si": 0.5, "share_of_its_oxygens_on_Hf": 0.62}}, "Si_O_Si_bridges": 42, "oxygens_on_one_Si": 12, "O_O_bonds": 0}, "structure_from_the_learned_potentials": {"cell_angstrom": [10.5, 10.5, 28.0], "elements": "O O O O O O O O O O Si O O Si O Si O Si Si Si O O Si O Si Si O O O O O O O O O Si Si Si Si O O O O Si Si Si Si O O O O O O Si O Si Si Si O Si Si O O O Si O O O O O O O Hf O O Hf O O O Hf Hf O Hf O Hf Hf Hf Hf O Hf O O Hf O O O Hf Hf Hf O O O O O O O O O O O O Hf Hf O Hf Hf O O O Hf O O Hf O O O O O Hf O O O O O O Hf O O Hf O O O O Hf O Be O O Be O Ti O Be O O Be O Be O O Be Ti", "tags": "000000101001100110010111001110000001011111110011010100101011101010111111111211222211112211212122112222211112221211221211111121212122122122112222111111111111111111", "positions_angstrom": [[5.554, 1.892, 6.29], [6.562, 4.452, 5.782], [10.26, 9.547, 7.727], [0.335, 1.472, 8.846], [4.855, 10.169, 7.654], [3.696, 0.195, 5.314], [0.148, 4.227, 10.147], [0.95, 10.071, 5.4], [1.04, 7.922, 12.322], [6.982, 8.707, 7.755], [5.445, 3.518, 6.584], [2.487, 0.889, 14.631], [4.413, 1.073, 11.581], [2.313, 3.588, 6.218], [0.058, 5.784, 7.993], [3.459, 7.15, 9.731], [2.106, 6.374, 14.887], [0.138, 5.9, 6.378], [1.889, 1.726, 8.45], [3.474, 6.181, 15.707], [4.656, 7.613, 8.56], [2.208, 6.155, 9.307], [1.613, 5.142, 13.898], [8.083, 3.695, 9.473], [2.177, 0.62, 5.774], [10.296, 10.442, 9.056], [6.034, 10.052, 12.792], [2.172, 2.235, 12.315], [9.303, 2.237, 11.29], [8.821, 9.131, 5.697], [3.919, 3.954, 6.126], [5.776, 3.847, 8.174], [0.394, 7.495, 6.029], [2.238, 0.575, 7.382], [6.264, 9.827, 5.514], [5.7, 0.199, 11.271], [7.304, 8.705, 6.142], [3.323, 2.196, 11.183], [0.594, 5.727, 9.508], [0.13, 5.544, 13.271], [8.781, 0.21, 9.565], [6.523, 5.607, 10.245], [2.859, 8.512, 10.362], [4.184, 5.038, 11.901], [7.601, 5.665, 6.224], [6.919, 4.729, 8.978], [8.471, 0.876, 11.002], [7.37, 7.222, 12.14], [7.612, 5.646, 7.846], [6.573, 3.986, 16.279], [9.173, 5.46, 5.778], [0.139, 0.946, 13.585], [2.057, 3.175, 7.765], [10.387, 9.056, 6.185], [0.594, 9.697, 10.234], [5.102, 0.3, 6.17], [7.049, 5.668, 11.791], [5.566, 8.991, 8.52], [4.159, 6.328, 10.941], [1.72, 0.932, 13.235], [9.172, 3.741, 10.675], [7.103, 7.134, 5.687], [7.891, 5.739, 14.319], [1.957, 2.213, 5.351], [1.612, 9.022, 11.319], [1.336, 4.87, 5.868], [5.704, 9.577, 10.081], [8.668, 10.148, 12.084], [4.062, 3.639, 11.09], [10.33, 6.644, 10.558], [2.826, 1.705, 9.737], [6.897, 1.255, 11.016], [4.928, 2.981, 17.27], [0.11, 3.336, 17.242], [8.428, 4.396, 18.191], [1.396, 7.232, 21.154], [6.545, 6.599, 16.829], [2.958, 2.08, 17.127], [8.396, 5.866, 22.63], [10.146, 4.567, 22.259], [4.899, 1.983, 21.157], [4.899, 5.864, 22.626], [10.406, 5.209, 18.482], [9.801, 8.775, 17.749], [10.075, 0.141, 18.59], [6.023, 0.706, 14.932], [6.644, 9.816, 22.256], [6.649, 4.57, 22.257], [5.08, 4.449, 18.662], [6.734, 0.274, 18.65], [6.645, 8.343, 20.864], [8.406, 1.703, 18.819], [1.396, 1.981, 21.158], [1.476, 6.866, 18.976], [1.395, 8.672, 22.679], [8.394, 0.614, 22.633], [5.278, 8.319, 17.149], [9.62, 10.448, 14.905], [10.144, 9.818, 22.257], [3.147, 3.093, 20.872], [10.147, 3.093, 20.871], [8.393, 8.673, 22.676], [4.9, 3.423, 22.683], [1.48, 3.852, 14.836], [8.392, 9.763, 19.368], [3.657, 4.839, 16.619], [1.791, 4.303, 18.675], [4.893, 0.614, 22.629], [10.146, 8.343, 20.867], [3.146, 8.344, 20.867], [0.444, 9.052, 15.354], [8.396, 7.231, 21.152], [3.25, 5.763, 18.583], [1.621, 9.747, 18.084], [4.895, 7.232, 21.152], [3.148, 4.567, 22.259], [4.703, 9.797, 18.406], [1.397, 5.862, 22.627], [1.295, 1.664, 19.039], [6.838, 5.585, 18.581], [5.704, 5.097, 12.622], [5.19, 9.615, 15.651], [0.94, 8.04, 16.939], [4.951, 7.026, 18.973], [8.397, 3.424, 22.683], [8.273, 7.007, 19.036], [10.144, 5.814, 20.671], [4.87, 1.775, 18.991], [8.396, 1.981, 21.159], [4.688, 2.162, 15.26], [1.396, 3.421, 22.686], [3.139, 0.565, 20.672], [4.83, 6.477, 14.9], [3.146, 5.816, 20.672], [10.142, 0.565, 20.674], [3.066, 0.518, 18.584], [4.896, 8.672, 22.68], [6.644, 0.566, 20.672], [8.47, 2.667, 16.748], [8.071, 9.097, 14.5], [1.393, 0.613, 22.631], [6.648, 5.816, 20.669], [6.649, 3.094, 20.869], [3.145, 9.819, 22.257], [7.91, 1.331, 14.948], [3.168, 1.826, 15.513], [9.333, 3.799, 15.18], [6.496, 1.514, 16.998], [1.467, 2.891, 18.011], [0.053, 6.226, 16.872], [7.567, 8.914, 12.844], [2.149, 10.198, 12.28], [0.214, 6.721, 12.033], [8.39, 4.682, 11.849], [3.244, 7.311, 16.923], [8.375, 8.478, 18.381], [2.892, 5.056, 12.887], [0.267, 3.703, 15.72], [9.701, 0.914, 16.716], [7.062, 9.062, 17.56], [9.234, 4.945, 14.099], [6.46, 5.548, 15.285]]}, "structure_after_r2SCAN": {"cell_angstrom": [10.5, 10.5, 28.0], "elements": "O O O O O O O O O O Si O O Si O Si O Si Si Si O O Si O Si Si O O O O O O O O O Si Si Si Si O O O O Si Si Si Si O O O O O O Si O Si Si Si O Si Si O O O Si O O O O O O O Hf O O Hf O O O Hf Hf O Hf O Hf Hf Hf Hf O Hf O O Hf O O O Hf Hf Hf O O O O O O O O O O O O Hf Hf O Hf Hf O O O Hf O O Hf O O O O O Hf O O O O O O Hf O O Hf O O O O Hf O Be O O Be O Ti O Be O O Be O Be O O Be Ti", "tags": "000000101001100110010111001110000001011111110011010100101011101010111111111211222211112211212122112222211112221211221211111121212122122122112222111111111111111111", "positions_angstrom": [[5.554, 1.892, 6.29], [6.562, 4.452, 5.782], [10.26, 9.547, 7.727], [0.335, 1.472, 8.846], [4.855, 10.169, 7.654], [3.696, 0.195, 5.314], [0.248, 4.247, 10.088], [0.95, 10.071, 5.4], [1.139, 7.98, 12.243], [6.982, 8.707, 7.755], [5.445, 3.518, 6.584], [2.782, 1.135, 14.396], [4.528, 1.207, 11.586], [2.313, 3.588, 6.218], [0.058, 5.784, 7.993], [3.49, 7.197, 9.716], [2.164, 6.555, 14.535], [0.138, 5.9, 6.378], [1.889, 1.726, 8.45], [3.598, 6.601, 15.246], [4.656, 7.613, 8.56], [2.256, 6.182, 9.309], [1.751, 5.212, 13.68], [8.15, 3.709, 9.4], [2.177, 0.62, 5.774], [10.296, 10.442, 9.056], [6.046, 10.028, 12.636], [2.268, 2.393, 12.128], [9.398, 2.26, 11.198], [8.821, 9.131, 5.697], [3.919, 3.954, 6.126], [5.776, 3.847, 8.174], [0.394, 7.495, 6.029], [2.238, 0.575, 7.382], [6.264, 9.827, 5.514], [5.746, 0.246, 11.182], [7.304, 8.705, 6.142], [3.451, 2.309, 11.056], [0.649, 5.756, 9.477], [0.281, 5.549, 13.025], [8.789, 0.167, 9.588], [6.571, 5.473, 10.337], [2.915, 8.58, 10.312], [4.347, 5.096, 11.788], [7.601, 5.665, 6.224], [6.919, 4.729, 8.978], [8.534, 0.921, 10.993], [7.481, 7.315, 11.823], [7.612, 5.646, 7.846], [6.738, 4.394, 15.965], [9.173, 5.46, 5.778], [0.296, 1.293, 13.461], [2.057, 3.175, 7.765], [10.387, 9.056, 6.185], [0.63, 9.726, 10.211], [5.102, 0.3, 6.17], [7.219, 5.699, 11.862], [5.566, 8.991, 8.52], [4.259, 6.428, 10.91], [1.853, 1.111, 13.096], [9.272, 3.743, 10.56], [7.103, 7.134, 5.687], [7.907, 5.794, 13.792], [1.957, 2.213, 5.351], [1.688, 9.104, 11.274], [1.336, 4.87, 5.868], [5.724, 9.612, 10.034], [8.822, 10.306, 12.177], [4.253, 3.719, 10.936], [10.372, 6.69, 10.492], [2.934, 1.716, 9.66], [6.961, 1.29, 10.961], [5.035, 3.364, 16.827], [0.207, 3.604, 16.88], [8.588, 4.773, 17.808], [1.543, 7.592, 20.65], [6.679, 6.94, 16.287], [3.039, 2.538, 16.729], [8.543, 6.227, 22.126], [10.294, 4.928, 21.755], [5.046, 2.343, 20.653], [5.046, 6.224, 22.122], [10.59, 5.561, 18.028], [9.943, 9.113, 17.318], [10.2, 0.498, 18.069], [5.806, 1.103, 14.369], [6.792, 10.176, 21.752], [6.796, 4.931, 21.753], [5.199, 4.823, 18.235], [6.822, 0.623, 18.13], [6.792, 8.704, 20.36], [8.519, 2.112, 18.402], [1.542, 2.342, 20.654], [1.606, 7.213, 18.497], [1.542, 9.032, 22.175], [8.541, 0.974, 22.13], [5.412, 8.67, 16.633], [9.501, 10.675, 14.411], [10.291, 10.178, 21.753], [3.294, 3.453, 20.369], [10.294, 3.454, 20.367], [8.54, 9.033, 22.172], [5.047, 3.784, 22.18], [1.693, 3.9, 14.635], [8.506, 10.158, 18.841], [3.928, 5.27, 16.125], [1.976, 4.669, 18.152], [5.04, 0.974, 22.125], [10.294, 8.703, 20.363], [3.293, 8.705, 20.363], [0.443, 9.355, 14.871], [8.543, 7.592, 20.648], [3.399, 6.148, 18.1], [1.749, 10.122, 17.541], [5.042, 7.592, 20.648], [3.294, 4.928, 21.755], [4.842, 10.137, 17.943], [1.544, 6.223, 22.124], [1.44, 2.006, 18.57], [6.959, 5.961, 18.072], [5.796, 5.18, 12.656], [5.149, 10.048, 15.26], [1.028, 8.388, 16.424], [5.109, 7.392, 18.451], [8.544, 3.785, 22.18], [8.357, 7.398, 18.535], [10.291, 6.175, 20.168], [5.01, 2.11, 18.501], [8.544, 2.341, 20.655], [4.696, 2.77, 14.826], [1.543, 3.781, 22.183], [3.286, 0.926, 20.169], [4.931, 7.021, 14.459], [3.293, 6.177, 20.169], [10.289, 0.925, 20.17], [3.197, 0.865, 18.076], [5.043, 9.032, 22.176], [6.79, 0.926, 20.169], [8.536, 3.081, 16.507], [8.193, 8.896, 14.272], [1.54, 0.973, 22.127], [6.795, 6.176, 20.165], [6.796, 3.454, 20.366], [3.292, 10.179, 21.753], [7.708, 1.271, 14.216], [3.095, 2.513, 15.049], [9.423, 3.893, 14.766], [6.616, 1.926, 16.502], [1.655, 3.228, 17.551], [0.146, 6.558, 16.415], [7.616, 8.932, 12.683], [2.21, 10.316, 12.194], [0.314, 6.798, 11.928], [8.567, 4.665, 11.803], [3.323, 7.709, 16.452], [8.484, 8.858, 17.878], [3.06, 5.06, 12.754], [0.337, 3.755, 15.345], [9.576, 1.208, 16.223], [7.181, 9.421, 17.034], [9.285, 4.92, 13.584], [6.46, 5.825, 14.817]]}, "run_times": ["melt and quench of 2 cells with the learned potential PET-MAD, 64 runs (162 atoms): 3,351 to 7,059 s each on 4 vCPUs (AMD EPYC).", "r²SCAN relaxation, 128 runs (162 atoms): 124 to 1,234 s each on 16 vCPUs (AMD EPYC, Intel Xeon).", "HSE06 single point, 4 runs (162 atoms): 381 to 1,154 s each on 16 vCPUs (AMD EPYC, Intel Xeon)."]}